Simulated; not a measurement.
{"formula": "WSe2", "space_group": "P6_3/mmc", "property": "a dopant's or impurity's charge states, levels and formation energy", "of": {"defect": "Zn on W's site"}, "series": ["Guests on W's site in WSe2 (P6_3/mmc)", "Zn on W's site in different crystals"], "results": {"r²SCAN+rVV10": {"method": {"name": "r²SCAN+rVV10 supercell at one k-point, searched from several starting structures in PBEsol, corrected for its size, and set against HSE06's band edges, with the energies of the states that are stable or nearly so from a larger supercell of 114 atoms at four k-points", "program": "VASP 6.6.1 for the supercells and the alignment of the band edges, and our DFT code for the host's permittivities, gap in HSE06 and competing phases, with our own scripts for the search, the relaxations and the size correction", "known_error": "As it's run here, against 16 measured levels of s and p elements on a site (12 in Si or Ge), this method was 0.09 eV off on average, or 7% of the gap (34% at worst), where guessing mid-gap is 31% off. That passed our mark. It gave no value for 2 more. The tests of the method as it's run here weren't blind: the calculation, and our rules for which values count, were refined after results on those cases had been seen, though nothing was fitted to them. Formation energies were checked only for 8 interstitial 3d metals in Si, and were 0.43 eV (16%) from measured ones on average, and mostly too low.", "formation_energies": "They are VASP's, all lowered by 0.01 eV, which is our DFT code's difference from it on single points at a charge of −1, each with its own elements. That is because VASP's PAW files here are lighter."}, "values": {"host_band_gap_in_HSE06_eV": 1.5, "stable_charges": [1, 0, -1, -2], "further_charges_may_be_stable": true, "transition_levels": [{"charges": "+1/0", "above_valence_band_eV": 0.17, "below_conduction_band_eV": 1.33}, {"charges": "0/-1", "above_valence_band_eV": 0.37, "below_conduction_band_eV": 1.13}, {"charges": "-1/-2", "above_valence_band_eV": 1.01, "below_conduction_band_eV": 0.49}], "formation_energy_with_fermi_level_at_valence_band_top_eV": {"+2": 4.26, "+1": 3.75, "0": 3.92, "-1": 4.29, "-2": 5.3}, "formation_energy_with_fermi_level_in_mid_gap_eV": 3.54, "growth_for_these_energies": {"favours_the_defect": "most", "chemical_potentials_from_elements_at_0_K_eV": {"Zn": -1.66, "W": -1.83}, "in_equilibrium_with": ["elemental Se", "solid ZnSe from the Materials Project"]}, "unpaired_electrons": {"+1": 1, "0": null, "-1": null, "-2": null}, "capture_of_a_carrier": {"check_of_the_relaxation_energy": {"method": "r²SCAN+rVV10 in VASP, on its own structures, corrected for each cell's size", "in_the_first_supercell_at_one_k_point_eV": 0.04, "in_114_atoms_with_four_k_points_eV": 0.03}, "charge_before": -2, "captures": "hole", "zero_phonon_line_eV": 1.01, "relaxation_energy_eV": 0.04, "mean_phonon_energy_meV": null, "huang_rhys_factor": null, "classical_barrier_to_nonradiative_capture_eV": null, "emission_peak_if_radiative_eV": 0.97, "emission_width_at_300_K_eV": 0.11}}, "bader_charges": {"method": "Bader's partition of r²SCAN+rVV10's density in our DFT code, on VASP's structures and spins, in units of e. They are usually much smaller than formal charges.", "by_the_cell's_charge": {"+1": {"guest": 0.79, "atom_that_it_replaces": 1.18, "nearest_neighbours": [{"element": "Se", "count": 6, "mean_charge": -0.54, "in_the_perfect_crystal": -0.59}]}, "0": {"guest": 0.83, "atom_that_it_replaces": 1.18, "nearest_neighbours": [{"element": "Se", "count": 6, "mean_charge": -0.61, "in_the_perfect_crystal": -0.59}]}, "−1": {"guest": 0.85, "atom_that_it_replaces": 1.18, "nearest_neighbours": [{"element": "Se", "count": 6, "mean_charge": -0.65, "in_the_perfect_crystal": -0.59}]}, "−2": {"guest": 0.85, "atom_that_it_replaces": 1.18, "nearest_neighbours": [{"element": "Se", "count": 6, "mean_charge": -0.68, "in_the_perfect_crystal": -0.59}]}, "−3": {"guest": 0.86, "atom_that_it_replaces": 1.18, "nearest_neighbours": [{"element": "Se", "count": 6, "mean_charge": -0.71, "in_the_perfect_crystal": -0.59}]}}}, "second_code": {"method": "Our DFT code repeated the stable states in r²SCAN+rVV10 as single points on VASP's structures and spins, with its own PAW files and its own energies of the elements. It then searched each for a lower electronic state, with the spin free and the atoms held. The structures, the band edges, any change in a larger supercell and any hydrogen-like estimate are taken from the first calculation, so those aren't checked.", "levels_above_valence_band": {"(+1/0)": {"VASP_eV": 0.17, "dft_eV": 0.16, "difference_as_percent_of_the_gap": -0.5}, "(0/−1)": {"VASP_eV": 0.37, "dft_eV": 0.37, "difference_as_percent_of_the_gap": -0.1}, "(−1/−2)": {"VASP_eV": 1.01, "dft_eV": 1.02, "difference_as_percent_of_the_gap": 0.5}}, "formation_energy_from_the_elements_in_mid_gap": {"VASP_eV": 3.73, "dft_eV": 3.72, "difference_as_percent": -0.3}, "search_by_charge": {"+1": "It found no state more than 0.05 eV lower.", "0": "It found no state more than 0.05 eV lower.", "−1": "It found no state more than 0.05 eV lower.", "−2": "It found no state more than 0.05 eV lower.", "−3": "It found no state more than 0.05 eV lower."}}, "g0w0": {"method": "Our DFT code ran G₀W₀ from r²SCAN, without spin–orbit coupling, on the host's own cell, with a k-mesh of 5×5×2, and on the defect's closed shells, with the supercell's 54 sites and one k-point. A closed shell's quasiparticle gives the level with the atoms held, and our own code corrects that for the cell's size, taking its charge as a point. It also adds the change that treating the layers as dielectric slabs makes to r²SCAN+rVV10's level in that cell. VASP's energy of the relaxation that follows is added where an electron leaves, and subtracted where one arrives. A level that takes several electrons at once is the mean of its steps. These levels weren't converged in the cell's size or checked against measurements, and a d or f level can depend strongly on the functional from which G₀W₀ starts.", "host's_gap_eV": 1.48, "levels": {"(0/−1)": {"r²SCAN+rVV10's_level_as_percent_of_HSE06's_gap": 25, "G₀W₀'s_level_above_its_valence_band_eV": 0.32, "as_percent_of_its_gap": 22, "steps": [{"from_charge": 0, "to_charge": -1, "G₀W₀'s_level_with_the_atoms_held_eV": 0.58, "r²SCAN+rVV10's_relaxation_energy_eV": 0.05, "change_in_a_larger_supercell_eV": -0.21}]}}}}, "HSE06": {"method": {"name": "HSE06 supercell at one k-point, with the atoms relaxed from where r²SCAN+rVV10 left them after a search in PBEsol, and corrected for its size, with r²SCAN+rVV10's changes of energy in a larger supercell of 114 atoms at four k-points", "program": "Our DFT code, after the semilocal runs in VASP 6.6.1, with our own scripts for the search, the relaxations and the size correction", "known_error": "As it's run here, against 18 measured levels of s and p elements on a site (13 in Si or Ge), this method was 0.08 eV off on average, or 9% of the gap (36% at worst), and mostly too high, where guessing mid-gap is 32% off. That passed our mark. The tests of the method as it's run here weren't blind: the calculation, and our rules for which values count, were refined after results on those cases had been seen, though nothing was fitted to them."}, "values": {"host_band_gap_eV": 1.51, "stable_charges": [1, 0, -1, -2], "further_charges_may_be_stable": true, "transition_levels": [{"charges": "+1/0", "above_valence_band_eV": 0.09, "below_conduction_band_eV": 1.42}, {"charges": "0/-1", "above_valence_band_eV": 0.29, "below_conduction_band_eV": 1.22}, {"charges": "-1/-2", "above_valence_band_eV": 0.96, "below_conduction_band_eV": 0.55}], "capture_of_a_carrier": {"check_of_the_relaxation_energy": {"method": "r²SCAN+rVV10 in VASP, on its own structures, corrected for each cell's size", "in_the_first_supercell_at_one_k_point_eV": 0.04, "in_114_atoms_with_four_k_points_eV": 0.03}, "charge_before": -2, "captures": "hole", "zero_phonon_line_eV": 0.96, "relaxation_energy_eV": 0.04, "mean_phonon_energy_meV": null, "huang_rhys_factor": null, "classical_barrier_to_nonradiative_capture_eV": null, "emission_peak_if_radiative_eV": 0.93, "emission_width_at_300_K_eV": 0.1}}}, "DD-RSH-CAM": {"method": {"name": "DD-RSH-CAM supercell at one k-point, with the atoms relaxed from where r²SCAN+rVV10 left them after a search in PBEsol, and corrected for its size, with r²SCAN+rVV10's changes of energy in a larger supercell of 114 atoms at four k-points", "program": "Our DFT code, after the semilocal runs in VASP 6.6.1, with our own scripts for the search, the relaxations and the size correction", "known_error": "As it's run here, against 16 measured levels of s and p elements on a site (13 in Si or Ge), this method was 0.10 eV off on average, or 10% of the gap (42% at worst), and mostly too high, where guessing mid-gap is 31% off. That passed our mark. It gave no value for 2 more. The tests of the method as it's run here weren't blind: the calculation, and our rules for which values count, were refined after results on those cases had been seen, though nothing was fitted to them."}, "values": {"host_band_gap_eV": 1.51, "stable_charges": [1, 0, -1, -2], "further_charges_may_be_stable": true, "transition_levels": [{"charges": "+1/0", "above_valence_band_eV": 0.11, "below_conduction_band_eV": 1.4}, {"charges": "0/-1", "above_valence_band_eV": 0.32, "below_conduction_band_eV": 1.19}, {"charges": "-1/-2", "above_valence_band_eV": 0.97, "below_conduction_band_eV": 0.54}], "capture_of_a_carrier": {"check_of_the_relaxation_energy": {"method": "r²SCAN+rVV10 in VASP, on its own structures, corrected for each cell's size", "in_the_first_supercell_at_one_k_point_eV": 0.04, "in_114_atoms_with_four_k_points_eV": 0.03}, "charge_before": -2, "captures": "hole", "zero_phonon_line_eV": 0.97, "relaxation_energy_eV": 0.06, "mean_phonon_energy_meV": null, "huang_rhys_factor": null, "classical_barrier_to_nonradiative_capture_eV": null, "emission_peak_if_radiative_eV": 0.91, "emission_width_at_300_K_eV": 0.13}}}}, "agreement": "The functionals r²SCAN+rVV10, HSE06 and DD-RSH-CAM agree that this defect can turn positive (a donor level) or negative (an acceptor level), and that it is stable at a charge of +1, 0, −1 and −2. A level counts here however deep it is, and needn't dope the crystal. Further charges may be stable in each. Of the levels that can be compared, (0/−1) differs most: r²SCAN+rVV10, HSE06 and DD-RSH-CAM put it 25%, 19% and 21% of the way up their gaps, and differ by 6% of the gap. These results aren't independent: the hybrids start from r²SCAN+rVV10's structures and spins, or from each other's, and try no other charge, and r²SCAN+rVV10 takes HSE06's band edges.", "formation_energy_from_the_elements_in_mid_gap": {"about": "The guest comes from its element at 0 K, and any atom that it replaces returns to its own, so no compound limits their chemical potentials. The Fermi level is in the middle of HSE06's gap, and each method has its own lowest charge there. The elements have r²SCAN's structures and magnetic orders in each method, but for weak moments and moves worth under 0.05 eV, and any change that r²SCAN found in a larger supercell is added in each. Unless it's noted otherwise, the r²SCAN and rev-vdW-DF2 values are VASP's, shifted by our DFT code's difference from it on single points in r²SCAN. The HSE06 value comes from the same code and supercells as its levels, with no dispersion forces. The rev-vdW-DF2 value comes from single points in VASP on r²SCAN's structures and spins, at each charge within 0.5 eV of the lowest in r²SCAN. HSE06's and rev-vdW-DF2's formation energies haven't been checked against measurements. HSE06's value rests on elemental W, and a hybrid is poorly suited to a metal with partly filled d bands.", "r²SCAN+rVV10": {"program": "VASP, shifted towards our DFT code", "charge": -1, "energy_eV": 3.72}, "HSE06": {"program": "our DFT code", "charge": -1, "energy_eV": 3.92, "by_charge_with_fermi_level_at_valence_band_top_eV": {"+1": 4.29, "0": 4.38, "−1": 4.67, "−2": 5.64}}, "rev-vdW-DF2": {"program": "VASP, shifted towards our DFT code", "charge": -1, "energy_eV": 3.7}, "agreement": {"on_the_sign": "they agree", "spread_eV": 0.22, "spread_as_percent_of_the_mean_size": 6}}, "explaining_quantities": {"about": "These are for the first supercell, and the charges that came out stable, except those whose energy is only an estimate. Each functional relaxes from the last one's structure, and stops once it's predicted to gain under 8 meV more (16 in r²SCAN, after its first step), so distances may be a few hundredths of an Å off its own minimum, or still the last one's. One k-point can split bonds that should be equal, by as much as 6% for a soft centre in a narrow gap, and so a splitting of that size doesn't show a real distortion. A guest's move off its site may be false too. Orbitals are Kohn–Sham ones at the supercell's one k-point, which misses the band edges, and count from that functional's own valence-band top with no correction for the cell's charge, so they aren't transition levels. The nearest atoms needn't all be bonded.", "host_band_edges_on_r²SCAN+rVV10's_structure_with_the_mean_potentials_aligned": {"r²SCAN+rVV10": {"valence_band_top_eV": 0.0, "conduction_band_bottom_eV": 1.12}, "HSE06": {"valence_band_top_eV": -0.2, "conduction_band_bottom_eV": 1.3}}, "host_static_permittivity_in_r²SCAN_principal_values": [6.3, 14.6, 14.6], "r²SCAN+rVV10": {"moments_and_shares": "within VASP's atomic spheres", "nearest_atoms_of_the_replaced_atom_Å": {"Se": [2.52, 2.52, 2.53, 2.53, 2.53, 2.53]}, "by_charge": {"+1": {"no_atom_moved_in_this_functional": true, "nearest_atoms_Å": {"Se": [2.53, 2.55, 2.56, 2.57, 2.57, 2.74], "W": [3.17]}, "guest_off_its_site_Å": 0.25, "largest_move_of_a_host_atom_Å": 0.19, "the_cell's_moment_μB": 1, "moment_on_the_guest_μB": 0.01, "highest_filled_orbital": {"eV": -0.28, "percent_on_the_guest": 1}, "lowest_empty_orbital": {"eV": -0.15, "percent_on_the_guest": 3}}, "0": {"is_settled": false, "no_atom_moved_in_this_functional": true, "nearest_atoms_Å": {"Se": [2.58, 2.58, 2.59, 2.6, 2.61, 2.61]}, "guest_off_its_site_Å": 0.14, "largest_move_of_a_host_atom_Å": 0.17, "the_cell's_moment_μB": 0, "highest_filled_orbital": {"eV": -0.07, "percent_on_the_guest": 5}, "lowest_empty_orbital": {"eV": 0.25, "percent_on_the_guest": 2}}, "-1": {"is_settled": false, "no_atom_moved_in_this_functional": true, "nearest_atoms_Å": {"Se": [2.56, 2.57, 2.57, 2.57, 2.61, 2.64]}, "guest_off_its_site_Å": 0.12, "largest_move_of_a_host_atom_Å": 0.16, "the_cell's_moment_μB": 1, "moment_on_the_guest_μB": 0.01, "highest_filled_orbital": {"eV": 0.34, "percent_on_the_guest": 2}, "lowest_empty_orbital": {"eV": 0.63, "percent_on_the_guest": 2}}, "-2": {"is_settled": false, "no_atom_moved_in_this_functional": true, "nearest_atoms_Å": {"Se": [2.56, 2.56, 2.56, 2.57, 2.59, 2.59]}, "guest_off_its_site_Å": 0.08, "largest_move_of_a_host_atom_Å": 0.13, "the_cell's_moment_μB": 2, "moment_on_the_guest_μB": 0.01, "highest_filled_orbital": {"eV": 0.7, "percent_on_the_guest": 2}, "lowest_empty_orbital": {"eV": 1.05, "percent_on_the_guest": 1}}, "-3": {"is_settled": false, "no_atom_moved_in_this_functional": true, "nearest_atoms_Å": {"Se": [2.54, 2.54, 2.56, 2.56, 2.59, 2.61]}, "guest_off_its_site_Å": 0.1, "largest_move_of_a_host_atom_Å": 0.13, "the_cell's_moment_μB": 1, "moment_on_the_guest_μB": 0.01, "highest_filled_orbital": {"eV": 1.03, "percent_on_the_guest": 1}, "lowest_empty_orbital": {"eV": 1.29, "percent_on_the_guest": 1}}}}, "HSE06": {"moments_and_shares": "Hirshfeld's and Voronoi's, in our DFT code", "nearest_atoms_of_the_replaced_atom_Å": {"Se": [2.52, 2.52, 2.52, 2.52, 2.52, 2.52]}, "by_charge": {"+1": {"nearest_atoms_Å": {"Se": [2.53, 2.56, 2.56, 2.56, 2.56, 2.73]}, "guest_off_its_site_Å": 0.25, "largest_move_of_a_host_atom_Å": 0.19, "the_cell's_moment_μB": 1, "moment_on_the_guest_μB": 0.03, "highest_filled_orbital": {"eV": -0.32, "percent_on_the_guest": 1}, "lowest_empty_orbital": {"eV": 0.08, "percent_on_the_guest": 4}}, "0": {"nearest_atoms_Å": {"Se": [2.58, 2.58, 2.58, 2.6, 2.61, 2.62]}, "guest_off_its_site_Å": 0.14, "largest_move_of_a_host_atom_Å": 0.18, "the_cell's_moment_μB": 0, "highest_filled_orbital": {"eV": -0.19, "percent_on_the_guest": 5}, "lowest_empty_orbital": {"eV": 0.58, "percent_on_the_guest": 3}}, "-1": {"nearest_atoms_Å": {"Se": [2.56, 2.56, 2.57, 2.57, 2.61, 2.63]}, "guest_off_its_site_Å": 0.12, "largest_move_of_a_host_atom_Å": 0.16, "the_cell's_moment_μB": 1, "moment_on_the_guest_μB": 0.03, "highest_filled_orbital": {"eV": 0.28, "percent_on_the_guest": 3}, "lowest_empty_orbital": {"eV": 1.08, "percent_on_the_guest": 3}}, "-2": {"nearest_atoms_Å": {"Se": [2.56, 2.56, 2.56, 2.57, 2.59, 2.59]}, "guest_off_its_site_Å": 0.08, "largest_move_of_a_host_atom_Å": 0.13, "the_cell's_moment_μB": 2, "moment_on_the_guest_μB": 0.04, "highest_filled_orbital": {"eV": 0.73, "percent_on_the_guest": 3}, "lowest_empty_orbital": {"eV": 1.48, "percent_on_the_guest": 2}}, "-3": {"is_settled": false, "nearest_atoms_Å": {"Se": [2.53, 2.54, 2.55, 2.56, 2.59, 2.61]}, "guest_off_its_site_Å": 0.1, "largest_move_of_a_host_atom_Å": 0.14, "the_cell's_moment_μB": 1, "moment_on_the_guest_μB": 0.02, "highest_filled_orbital": {"eV": 1.12, "percent_on_the_guest": 3}, "lowest_empty_orbital": {"eV": 1.79, "percent_on_the_guest": 2}}}}, "DD-RSH-CAM": {"moments_and_shares": "Hirshfeld's and Voronoi's, in our DFT code", "nearest_atoms_of_the_replaced_atom_Å": {"Se": [2.52, 2.52, 2.52, 2.52, 2.52, 2.52]}, "by_charge": {"+1": {"nearest_atoms_Å": {"Se": [2.54, 2.57, 2.57, 2.57, 2.57, 2.73], "W": [3.18]}, "guest_off_its_site_Å": 0.25, "largest_move_of_a_host_atom_Å": 0.19, "the_cell's_moment_μB": 1, "moment_on_the_guest_μB": 0.03, "highest_filled_orbital": {"eV": -0.3, "percent_on_the_guest": 1}, "lowest_empty_orbital": {"eV": 0.14, "percent_on_the_guest": 4}}, "0": {"nearest_atoms_Å": {"Se": [2.58, 2.59, 2.59, 2.6, 2.62, 2.62]}, "guest_off_its_site_Å": 0.14, "largest_move_of_a_host_atom_Å": 0.17, "the_cell's_moment_μB": 0, "highest_filled_orbital": {"eV": -0.16, "percent_on_the_guest": 4}, "lowest_empty_orbital": {"eV": 0.61, "percent_on_the_guest": 3}}, "-1": {"nearest_atoms_Å": {"Se": [2.56, 2.57, 2.57, 2.58, 2.62, 2.64]}, "guest_off_its_site_Å": 0.12, "largest_move_of_a_host_atom_Å": 0.16, "the_cell's_moment_μB": 1, "moment_on_the_guest_μB": 0.02, "highest_filled_orbital": {"eV": 0.29, "percent_on_the_guest": 3}, "lowest_empty_orbital": {"eV": 1.07, "percent_on_the_guest": 2}}, "-2": {"nearest_atoms_Å": {"Se": [2.56, 2.57, 2.57, 2.58, 2.6, 2.6]}, "guest_off_its_site_Å": 0.08, "largest_move_of_a_host_atom_Å": 0.13, "the_cell's_moment_μB": 2, "moment_on_the_guest_μB": 0.04, "highest_filled_orbital": {"eV": 0.7, "percent_on_the_guest": 3}, "lowest_empty_orbital": {"eV": 1.46, "percent_on_the_guest": 2}}, "-3": {"is_settled": false, "nearest_atoms_Å": {"Se": [2.54, 2.55, 2.56, 2.57, 2.6, 2.62]}, "guest_off_its_site_Å": 0.1, "largest_move_of_a_host_atom_Å": 0.13, "the_cell's_moment_μB": 1, "moment_on_the_guest_μB": 0.02, "highest_filled_orbital": {"eV": 1.07, "percent_on_the_guest": 2}, "lowest_empty_orbital": {"eV": 1.76, "percent_on_the_guest": 2}}}}}, "structure": {"host": {"relaxed_in": "r²SCAN+rVV10", "relaxed_by": "our DFT code", "cell": {"a": 3.3, "c": 13.151}, "sites": [["W", "2c", "1/3", "2/3", 0.25], ["Se", "4f", "1/3", "2/3", 0.6234]], "starting_structure": "a measured one from the Crystallography Open Database"}, "defect_in_r²SCAN+rVV10": {"supercell_vectors_Å": [[9.9, 0.0, 0.0], [4.95, 8.574, 0.0], [0.0, 0.0, 13.151]], "the_16_nearest_atoms_from_the_guest_by_charge_Å": {"+1": [["Se", -0.26, 1.89, -1.67], ["Se", -1.79, -1.06, 1.48], ["Se", 1.52, -1.2, -1.67], ["Se", 1.55, -1.22, 1.64], ["Se", -0.25, 1.94, 1.66], ["Se", -1.86, -1.12, -1.67], ["W", 1.41, 2.84, -0.01], ["W", 3.17, -0.23, -0.02], ["W", -1.94, 2.87, -0.03], ["W", 1.52, -3.16, -0.03], ["W", -3.59, -0.14, -0.05], ["W", -1.89, -3.08, -0.07], ["Se", 3.04, 1.73, 1.6], ["Se", 3.03, 1.73, -1.64], ["Se", -3.5, 1.75, 1.62], ["Se", -3.5, 1.76, -1.7]], "0, not settled": [["Se", 1.63, -1.13, 1.65], ["Se", -0.15, 1.98, 1.66], ["Se", -0.15, 1.97, -1.68], ["Se", 1.63, -1.13, -1.68], ["Se", -1.76, -1.04, 1.62], ["Se", -1.75, -1.04, -1.64], ["W", 1.5, 2.89, -0.02], ["W", 3.26, -0.16, -0.02], ["W", -1.83, 2.93, -0.01], ["W", -3.47, -0.09, -0.01], ["W", 1.62, -3.08, -0.02], ["W", -1.79, -2.99, -0.02], ["Se", 3.13, 1.8, 1.6], ["Se", 3.13, 1.8, -1.64], ["Se", -3.4, 1.82, 1.64], ["Se", -3.4, 1.82, -1.67]], "-1, not settled": [["Se", -0.11, 1.95, -1.65], ["Se", -0.11, 1.95, 1.66], ["Se", 1.64, -1.09, 1.65], ["Se", 1.64, -1.09, -1.66], ["Se", -1.77, -1.04, 1.62], ["Se", -1.78, -1.04, -1.64], ["W", 3.28, -0.1, 0.0], ["W", 1.56, 2.89, 0.0], ["W", -1.78, 2.94, 0.0], ["W", 1.66, -3.03, 0.0], ["W", -3.47, -0.08, 0.0], ["W", -1.8, -2.99, 0.0], ["Se", 3.19, 1.84, -1.63], ["Se", 3.19, 1.84, 1.64], ["Se", -3.36, 1.84, 1.65], ["Se", -3.36, 1.84, -1.64]], "-2, not settled": [["Se", -0.07, 1.95, 1.65], ["Se", 1.66, -1.06, 1.64], ["Se", -0.07, 1.95, -1.66], ["Se", 1.66, -1.06, -1.66], ["Se", -1.74, -1.02, 1.62], ["Se", -1.73, -1.02, -1.63], ["W", 1.59, 2.93, -0.01], ["W", 3.35, -0.12, -0.01], ["W", -1.73, 2.92, -0.01], ["W", 1.67, -2.99, -0.01], ["W", -3.45, -0.08, -0.01], ["W", -1.77, -2.98, -0.01], ["Se", 3.21, 1.84, 1.61], ["Se", 3.21, 1.83, -1.63], ["Se", -3.34, 1.85, 1.63], ["Se", -3.34, 1.86, -1.65]], "-3, not settled": [["Se", -0.09, 1.93, 1.64], ["Se", -0.09, 1.93, -1.65], ["Se", 1.64, -1.05, -1.65], ["Se", 1.65, -1.05, 1.65], ["Se", -1.76, -1.02, 1.61], ["Se", -1.77, -1.02, -1.64], ["W", 3.31, -0.06, 0.0], ["W", 1.57, 2.93, -0.01], ["W", -1.76, 2.91, -0.01], ["W", 1.69, -2.97, 0.0], ["W", -3.47, -0.03, -0.01], ["W", -1.83, -2.98, -0.01], ["Se", 3.2, 1.87, 1.63], ["Se", 3.2, 1.87, -1.64], ["Se", -0.07, -3.81, 1.63], ["Se", -0.07, -3.81, -1.64]]}}}, "notes": {"on all the methods": ["Charges from +2 to −4 were calculated, in a supercell of 54 atoms whose images lie 9.9 Å apart. There, at one mean-value k-point, away from Γ, VASP relaxed 69 defect structures with PBEsol, and then, with r²SCAN+rVV10, the best at each charge that the defect held. A relaxation stops, often at its first step in the second functional, once it is predicted to gain under 4 meV more in the first or 8 meV in the second (16 after its first step), and that gain is counted. One that runs out of steps may have up to 50 meV left. The size correction (after Kumagai and Oba) uses a static permittivity of 6.4 to 14.6 by axis. That correction takes the crystal as uniform, and served for the search's comparisons of sites, structures and spins in PBEsol and r²SCAN+rVV10, and for relaxation energies. For the formation energies and levels it was then replaced, in each functional and supercell, by a like correction for a Gaussian charge in a stack of dielectric slabs, one for each layer, with 0.7 Å of vacuum between them and the same overall permittivities. That includes a dipole across the nearest gap between layers, whose size was matched to the far atoms' potentials. None of the tests against measurements used the slabs. Of the structures in PBEsol, 40 began from random distortions, at charges of +1, 0, −1, −2, −3 and −4. Where PBEsol left other forms near the best there, the lowest few were relaxed in r²SCAN+rVV10 too. That stage found no clearly lower state that is counted. Since the first supercell's size can decide between close structures, four more of them, at charges of +1 and 0, were relaxed in r²SCAN+rVV10 in a larger one too. No clearly lower state came of that.", "This Zn has no valence electron left to give once the defect's charge is −2, so at 0 the further holes are on the host's atoms.", "Only the nearest neighbours are listed, so longer bonds may be left out.", "Every value leaves out spin–orbit coupling, which in r²SCAN+rVV10 narrows the host's gap by 0.08 eV (7%).", "The host was relaxed with its symmetry kept. On a coarser k-mesh that both codes took, VASP's gap with the supercell's PAW files differs from our DFT code's in HSE06 by +0.019 eV (+1.3%), and in DD-RSH-CAM by +0.040 eV (+2.7%).", "DD-RSH-CAM's share of exact exchange comes from the electronic permittivity in r²SCAN, and wasn't made self-consistent. Fitted to the screening in the random-phase approximation on r²SCAN's bands, its inverse range is 1.36 Å⁻¹.", "The search can still miss a lower structure. In 91 settled defects of a random sample, twelve further random starting structures at each charge that they held lowered the least energy at some Fermi level by over 0.1 eV in 11, in r²SCAN's first supercell. The median of those falls was 0.4 eV (17% of the gap), and the largest 1.9 eV. Counting unstable charges too, 27 of 424 states fell by over 0.1 eV. This record's values include no such further random structures.", "To scale any error here, 0.1 eV is 6.7% of this crystal's gap in HSE06. The tests and other runs of ours that the methods' notes cite mostly used earlier builds of the programs."], "on r²SCAN+rVV10": ["Aligned by the mean electrostatic potential, HSE06's valence-band top lies 0.20 eV below r²SCAN+rVV10's, and its conduction-band bottom 0.18 eV above r²SCAN+rVV10's, whose gap is 1.12 eV with the supercell's settings. Unless it is said below, a deep level stays put while those edges move, so its depth changes by that edge's shift.", "With r²SCAN+rVV10, VASP also relaxed the states that are stable or nearly so in a larger supercell, of 114 atoms whose images lie 14.4 Å apart, and corrected them likewise. That changed their energies by +0.08 eV at +1, +0.19 eV at 0, −0.02 eV at −1, −0.02 eV at −2, −0.11 eV at −3 and −0.29 eV at −4. In that cell they and the perfect crystal were last relaxed with four k-points in place of one, which by itself changed their energies by up to 0.04 eV. The results include those changes, while the structures and the relaxation that follows a capture are the first cell's. Any other charge takes the change of the nearest one that was repeated. Counting from the valence-band top, the first cell alone gave (+1/0) at 0.07 eV; (0/−1) at 0.58 eV; (−1/−2) at 1.01 eV. Not all of that is settled. A still larger cell might move (+1/0) and (0/−1) by up to as much again, either way.", "Where one more hole or electron leaves the structure and the other spins much as they were, the number of such carriers that are taken to move with their band edge grows by at most one, and beyond the stable charges it doesn't fall. ", "At a charge of −2, with two unpaired electrons and 76% of the atoms' spin on five W, it has 6 Se at 2.56 to 2.59 Å, where W had 6 Se at 2.53 Å. At a charge of −1, with one unpaired electron and 72% of the atoms' spin on three W, it has 6 Se at 2.56 to 2.64 Å, where W had 6 Se at 2.53 Å. At a charge of −3, with one unpaired electron and 54% of the atoms' spin on two W, it has 6 Se at 2.54 to 2.61 Å, where W had 6 Se at 2.53 Å. At a charge of 0, it has 6 Se at 2.58 to 2.61 Å, where W had 6 Se at 2.53 Å. At a charge of +1, with one unpaired electron and 47% of the atoms' spin on two Se, it has 6 Se at 2.53 to 2.74 Å, where W had 6 Se at 2.53 Å, and lies 0.3 Å off the site.", "At a charge of −2 the defect can capture a hole from the valence-band top, which frees 1.01 eV. The atoms then move, by 1.6 amu^½ Å in mass-weighted distance, and give 0.04 eV to phonons, so the emission peaks at 0.97 eV. They relax too little within the cell for the phonons' energy to be told from noise, but by a classical estimate the band is 0.11 eV wide at half its height at 300 K. As it came, that energy is 17 meV, for a Huang–Rhys factor of 2.4, which is only for information. The two states' parabolas cross 5.8 eV up, which is the classical barrier to capture without light. Any error in HSE06's gap passes into these energies. With so little relaxation the barrier can't be told from noise either. In our tests of an earlier version of this method in GaN, emission peaks were 0.15 to 0.9 eV too low, or 4 to 26% of its gap.", "Each layer's mean position in its plane was held, since in a supercell one defect can make whole layers slide, as it couldn't in a large crystal. The spin isn't settled, since in the first supercell, with two unpaired electrons the charge of 0 lies only about 0.15 eV higher than with none; and with three unpaired electrons the charge of −1 lies only about 0.13 eV higher than with one; and with no unpaired electrons the charge of −2 lies only about 0.05 eV higher than with two. No sure result came of the search for a distortion that traps a hole at a charge of −4, so a lower state at a charge of −3 may have been missed.", "These further numbers aren't settled. At a charge of −3 the search for a trapped hole found one that is bound by 1.45 eV, but only 20% of it lies on its leading atom.", "At a charge of −3 the last electron lies on the host, is repelled by the defect, and is bound by less than the conduction-band bottom moves from r²SCAN to HSE06, so that charge isn't counted. Whether a charge more negative than −2 is stable isn't known, since that turns on an energy that this method can't give.", "These numbers aren't settled, and are only for information. With the Fermi level at the valence-band top, the formation energy came out at 6.73 eV at a charge of −3 and 8.46 eV at −4. Counted from the valence-band top, the runs put the level (−2/−3) at 1.43 eV.", "At a charge of +2, where it isn't stable, the last carriers may be the band's own, which only so small a cell holds near the defect. The level (+1/0) lies inside r²SCAN's own valence band, and would leave the gap if it moved with that edge to HSE06's. The charge 0 is stable by only 0.10 eV, which is within this method's error, so it may not be stable at all.", "The chemical potentials rest on energies at 0 K in r²SCAN+rVV10, by our DFT code, of the elements, the host and any competing phases, each relaxed within its symmetry and searched for lower magnetic states in small cells. Those phases were picked from lists of known and predicted crystals by earlier calculations and learned potentials' estimates, so one may have been missed. Unmeasured cells that seem to be only the host with a little of the guest weren't counted."], "on HSE06": ["Our DFT code then relaxed the perfect cell and ten of the defect's structures in HSE06, on the same lattice but without dispersion forces. The perfect cell's atoms moved by up to 0.01 Å, which gained 0.03 eV, and the defect's structures were given the same moves beforehand. The valence-band top and the gap of 1.51 eV are HSE06's by our DFT code for the crystal's own cell, whose atoms were relaxed likewise, but on a k-mesh and with its symmetry kept. That widened the gap by 0.01 eV.", "A charge of −3 isn't counted, since in r²SCAN the last carrier at −3 lies on the host, and is repelled by the defect.", "At each structure's end our DFT code searched for a lower electronic state, with the net spin free. The atoms were held in that search, so it can miss a state that is lower only once they have moved. At a charge of +2 it found a state 0.05 eV lower, with a net moment of 0.0 μB, which isn't counted, since a carrier is in a band or a wide orbital there, which gains too much by exchange with itself in so small a cell.", "With r²SCAN+rVV10, VASP also relaxed the states that are stable or nearly so in a larger supercell, of 114 atoms whose images lie 14.4 Å apart, and corrected them likewise. That changed their energies by +0.08 eV at +1, +0.19 eV at 0, −0.02 eV at −1, −0.02 eV at −2, −0.11 eV at −3 and −0.29 eV at −4. In that cell they and the perfect crystal were last relaxed with four k-points in place of one, which by itself changed their energies by up to 0.04 eV. HSE06 wasn't run in that cell, and its energies at those charges are given the same changes. A still larger cell might move a level by up to as much again, either way. Any other charge takes the change of the nearest one that was repeated.", "As the Fermi level rises through the gap, the defect's charge seems to go from +1 to 0, then −1, then −2, then −3. (+1/0) lies 0.09 eV above the valence-band top and 1.42 eV below the conduction-band bottom. (0/−1) lies 0.29 eV above the valence-band top and 1.22 eV below the conduction-band bottom. (−1/−2) lies 0.96 eV above the valence-band top and 0.55 eV below the conduction-band bottom. (−2/−3) isn't settled, and came out 1.39 eV above the valence-band top and 0.13 eV below the conduction-band bottom.", "Counting from the valence-band top, the study from r²SCAN+rVV10's energies, in HSE06's gap of 1.50 eV on r²SCAN's structure, has (+1/0) at 0.17 eV; (0/−1) at 0.37 eV; (−1/−2) at 1.01 eV; (−2/−3) at 1.42 eV. Not all of that study's levels are settled.", "At a charge of −2, with two unpaired electrons and 60% of the atoms' spin on four W, it has 6 Se at 2.56 to 2.59 Å, where W had 6 Se at 2.52 Å. At a charge of −1, with one unpaired electron and 82% of the atoms' spin on six W, it has 6 Se at 2.56 to 2.63 Å, where W had 6 Se at 2.52 Å. At a charge of −3, with one unpaired electron and 51% of the atoms' spin on two W, it has 6 Se at 2.53 to 2.61 Å, where W had 6 Se at 2.52 Å. At a charge of 0, it has 6 Se at 2.58 to 2.62 Å, where W had 6 Se at 2.52 Å. At a charge of +1, with one unpaired electron and 55% of the atoms' spin on two Se, it has 6 Se at 2.53 to 2.73 Å, where W had 6 Se at 2.52 Å, and lies 0.3 Å off the site.", "The defect's own relaxation in HSE06 gained 0.02 eV at +2, 0.02 eV at +1, 0.01 eV at 0, 0.01 eV at −1, 0.01 eV at −2, 0.01 eV at −3 and 0.02 eV at −4.", "At a charge of −2 the defect can capture a hole from the valence-band top, which frees 0.96 eV. The atoms then move, by 1.5 amu^½ Å in mass-weighted distance, and give 0.04 eV to phonons, so the emission peaks at 0.93 eV. They relax too little within the cell for the phonons' energy to be told from noise, but by a classical estimate the band is 0.10 eV wide at half its height at 300 K. As it came, that energy is 18 meV, for a Huang–Rhys factor of 2.0, which is only for information. The two states' parabolas cross 5.9 eV up, which is the classical barrier to capture without light. Any error in HSE06's gap passes into these energies. With so little relaxation the barrier can't be told from noise either. This hybrid's light, as it's calculated here, wasn't checked against measurement.", "Each layer's mean position in its plane was held, since in a supercell one defect can make whole layers slide, as it couldn't in a large crystal. That near the conduction-band bottom, and at so high a charge, (−2/−3) may not lie in the gap at all, given the error of the correction for the cell's size. No sure result came of the search for a distortion that traps a hole at a charge of −4, so a lower state at a charge of −3 may have been missed.", "The charge 0 is stable by only 0.10 eV, which is within this method's error, so it may not be stable at all. The level (+1/0) lies so near the valence-band top that the charge +1 may not be stable.", "The search can miss holes that are trapped on separate anions, and the hybrid was given a further start for them only where its notes say so, on one choice of atoms. So a state with several holes may lie lower than any here, by some tenths of an eV or more, which would move or add levels on the valence band's side."], "on DD-RSH-CAM": ["Our DFT code then relaxed the perfect cell and ten of the defect's structures in DD-RSH-CAM, on the same lattice but without dispersion forces. The perfect cell's atoms moved by up to 0.01 Å, which gained 0.02 eV, and the defect's structures were given the same moves beforehand. The valence-band top and the gap of 1.51 eV are DD-RSH-CAM's by our DFT code for the crystal's own cell, whose atoms were relaxed likewise, but on a k-mesh and with its symmetry kept. That widened the gap by 0.01 eV. DD-RSH-CAM's share of exact exchange falls from 100% at short range to 8% at long range, which is the inverse of the crystal's electronic permittivity, and is half way between at 0.4 Å. Where a band edge is made of d levels whose shell isn't full, DD-RSH-CAM's gap can be far too wide: by 1 to 3 eV in the monoxides from MnO to NiO (Liu et al., 2020, J. Phys.: Condens. Matter 32, 015502). In our tests it is 0.7 eV too wide in TiO₂, whose shell is empty, and in LiCoO₂, whose cobalt has no moment, it is 6.5 eV where HSE06 gives 4.2.", "A charge of −3 isn't counted, since in r²SCAN the last carrier at −3 lies on the host, and is repelled by the defect.", "At each structure's end our DFT code searched for a lower electronic state, with the net spin free. The atoms were held in that search, so it can miss a state that is lower only once they have moved. For the states that count it found none more than 0.03 eV lower.", "With r²SCAN+rVV10, VASP also relaxed the states that are stable or nearly so in a larger supercell, of 114 atoms whose images lie 14.4 Å apart, and corrected them likewise. That changed their energies by +0.08 eV at +1, +0.19 eV at 0, −0.02 eV at −1, −0.02 eV at −2, −0.11 eV at −3 and −0.29 eV at −4. In that cell they and the perfect crystal were last relaxed with four k-points in place of one, which by itself changed their energies by up to 0.04 eV. DD-RSH-CAM wasn't run in that cell, and its energies at those charges are given the same changes. A still larger cell might move a level by up to as much again, either way. Any other charge takes the change of the nearest one that was repeated.", "As the Fermi level rises through the gap, the defect's charge seems to go from +1 to 0, then −1, then −2, then −3. (+1/0) lies 0.11 eV above the valence-band top and 1.40 eV below the conduction-band bottom. (0/−1) lies 0.32 eV above the valence-band top and 1.19 eV below the conduction-band bottom. (−1/−2) lies 0.97 eV above the valence-band top and 0.54 eV below the conduction-band bottom. (−2/−3) isn't settled, and came out 1.40 eV above the valence-band top and 0.11 eV below the conduction-band bottom.", "Counting from the valence-band top, the study from r²SCAN+rVV10's energies, in HSE06's gap of 1.5 eV, has (+1/0) at 0.17 eV; (0/−1) at 0.37 eV; (−1/−2) at 1.01 eV; (−2/−3) at 1.42 eV. That puts (+1/0) 1.33 eV, (0/−1) 1.13 eV, (−1/−2) 0.49 eV and (−2/−3) 0.08 eV below HSE06's conduction-band bottom. Not all of that study's levels are settled.", "At a charge of −2, with two unpaired electrons and 61% of the atoms' spin on four W, it has 6 Se at 2.56 to 2.60 Å, where W had 6 Se at 2.52 Å. At a charge of −1, with one unpaired electron and 82% of the atoms' spin on six W, it has 6 Se at 2.56 to 2.64 Å, where W had 6 Se at 2.52 Å. At a charge of −3, with one unpaired electron and 51% of the atoms' spin on two W, it has 6 Se at 2.54 to 2.62 Å, where W had 6 Se at 2.52 Å. At a charge of 0, it has 6 Se at 2.58 to 2.62 Å, where W had 6 Se at 2.52 Å. At a charge of +1, with one unpaired electron and 53% of the atoms' spin on two Se, it has 6 Se at 2.54 to 2.73 Å, where W had 6 Se at 2.52 Å, and lies 0.3 Å off the site.", "The defect's own relaxation in DD-RSH-CAM gained 0.03 eV at +2, 0.02 eV at +1, 0.01 eV at 0, 0.01 eV at −1, 0.01 eV at −2, 0.01 eV at −3 and 0.02 eV at −4.", "At a charge of −2 the defect can capture a hole from the valence-band top, which frees 0.97 eV. The atoms then move, by 1.5 amu^½ Å in mass-weighted distance, and give 0.06 eV to phonons, so the emission peaks at 0.91 eV. They relax too little within the cell for the phonons' energy to be told from noise, but by a classical estimate the band is 0.13 eV wide at half its height at 300 K. As it came, that energy is 11 meV, for a Huang–Rhys factor of 5.4, which is only for information. The two states' parabolas cross 3.4 eV up, which is the classical barrier to capture without light. Any error in DD-RSH-CAM's gap passes into these energies. With so little relaxation the barrier can't be told from noise either. This hybrid's light, as it's calculated here, wasn't checked against measurement.", "Each layer's mean position in its plane was held, since in a supercell one defect can make whole layers slide, as it couldn't in a large crystal. That near the conduction-band bottom, and at so high a charge, (−2/−3) may not lie in the gap at all, given the error of the correction for the cell's size. No sure result came of the search for a distortion that traps a hole at a charge of −4, so a lower state at a charge of −3 may have been missed.", "The charge 0 is stable by only 0.11 eV, which is within this method's error, so it may not be stable at all. The level (+1/0) lies so near the valence-band top that the charge +1 may not be stable.", "The search can miss holes that are trapped on separate anions, and the hybrid was given a further start for them only where its notes say so, on one choice of atoms. So a state with several holes may lie lower than any here, by some tenths of an eV or more, which would move or add levels on the valence band's side."]}, "run_times": ["HSE06 single point, with a search for lower states, in our DFT code, 2 runs (54 atoms): 357 to 583 s each on 8 vCPUs (AMD EPYC).", "HSE06 relaxation, with a search for lower states, in our DFT code, 11 runs (54 atoms): 189 to 2,647 s each on 8 vCPUs (AMD EPYC, Intel Xeon).", "HSE06 band edges of the host in our DFT code (6 atoms): 7 s on 16 vCPUs (AMD EPYC).", "HSE06 relaxation of the host's own cell in our DFT code (6 atoms): 26 s on 8 vCPUs (Intel Xeon).", "HSE06 band edges of the host in our DFT code (6 atoms): 41 s on 8 vCPUs (Intel Xeon).", "DD-RSH-CAM single point, with a search for lower states, in our DFT code, 2 runs (54 atoms): 398 to 968 s each on 8 vCPUs (AMD EPYC).", "DD-RSH-CAM relaxation, with a search for lower states, in our DFT code, 11 runs (54 atoms): 185 to 3,971 s each on 8 vCPUs (AMD EPYC, Intel Xeon).", "DD-RSH-CAM band edges of the host in our DFT code (6 atoms): 7 s on 16 vCPUs (AMD EPYC).", "DD-RSH-CAM relaxation of the host's own cell in our DFT code (6 atoms): 17 s on 8 vCPUs (Intel Xeon).", "DD-RSH-CAM band edges of the host in our DFT code (6 atoms): 17 s on 8 vCPUs (AMD EPYC).", "HSE06 single point of a reference in our DFT code, 2 runs (1 to 2 atoms): 14 to 24 s each on 8 vCPUs (AMD EPYC).", "r²SCAN+rVV10 single point, with a search for lower states, in our DFT code, 6 runs (54 atoms): 93 to 605 s each on 8 vCPUs (AMD EPYC, Intel Xeon).", "r²SCAN+rVV10 single point of a reference in our DFT code, 2 runs (1 to 2 atoms): 3 to 4 s each on 8 vCPUs (AMD EPYC).", "G₀W₀ of the host in our DFT code (6 atoms): 12 s on 16 vCPUs (AMD EPYC).", "G₀W₀ of a doped supercell in our DFT code (54 atoms): 399 s on 16 vCPUs (Intel Xeon)."]}